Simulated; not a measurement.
{"formula": "TlPb2AcBr8", "space_group": "P2/m", "property": "Bader charges", "method": {"name": "r²SCAN+rVV10, with Bader's analysis of the density", "program": "our DFT code", "known_error": "In our tests on over 100 crystals, our DFT code's and VASP's mean charges of an element differed by 0.01 e in the median, and by about 0.3 e at most, in perchlorates, where our DFT code's match a calculation with all the electrons."}, "notes": ["Sites are numbered by element in the order of the structure's list, and are given only where an element's atoms differ by 0.05 e or more.", "A Bader charge is not an oxidation state: in a salt it's usually smaller, and in an alloy it also counts how the atoms share the space.", "Our own script averages the atoms' charges, and gives any maximum of the density on a bond between two like atoms of a non-metal or metalloid to those atoms.", "The values leave out spin–orbit coupling.", "The remaining notes are on the crystal's structure and ground state.", "Without spin–orbit coupling, the gap in r²SCAN+rVV10 of a halide of Tl or Pb is typically about 10% too narrow.", "With spin–orbit coupling a gap in r²SCAN+rVV10 is usually too narrow, so it needn't be nearer the real one than the gap without."], "values": {"mean_charges_e": {"Tl": 0.69, "Pb": 1.23, "Ac": 2.18, "Br": -0.67}, "charges_of_unlike_sites_e": {"Br1": -0.6, "Br2": -0.7, "Br3": -0.68}, "mean_basin_volumes_Å3": {"Tl": 32.0, "Pb": 26.0, "Ac": 25.8, "Br": 42.2}}, "structure": {"cell": {"a": 6.996, "b": 9.241, "c": 7.107, "beta": 90.56}, "sites": [["Tl", "1a", 0, 0, 0], ["Pb", "2l", 0.5, 0.2414, 0.5], ["Ac", "1b", 0, 0.5, 0], ["Br", "2m", 0.2565, 0, 0.6239], ["Br", "2n", 0.2429, 0.5, 0.6435], ["Br", "4o", 0.265, 0.2652, 0.1433]], "relaxed_in": "r²SCAN+rVV10", "starting_structure": "a calculated one from the Alexandria database"}, "ground_state": {"method": "r²SCAN+rVV10", "program": "our DFT code", "energy_above_hull_meV_per_atom": 107, "magnetic_order": "none"}, "notes_on_the_results": {"notes": ["The basins leave out 3% of the cell, where the density is under 0.001 electrons per bohr³."]}, "run_times": {"this_property": ["Our DFT code, r²SCAN+rVV10 single point with Bader charges (12 atoms, 96 k-points): 23 s on 16 vCPUs (Intel Xeon)."]}}